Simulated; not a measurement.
{"formula": "MnGaAlSe4", "space_group": "I-4", "property": "magnetocrystalline anisotropy and orbital moments", "method": {"name": "r²SCAN with spin–orbit coupling, in the projected form, by second variation", "program": "dft", "known_error": "On insulators with first-row d³ or high-spin d⁵ ions in our tests, it missed the measured anisotropy by up to 0.35 meV per magnetic atom. On eight of those in the DFT code, second variation missed by up to 0.13 meV, which was half of that crystal's measured value, and gave the wrong sign for one with a tiny anisotropy. r²SCAN has no unique form for spins that can tilt. On 60 random magnets with small cells, in the DFT code but with older PAW data and coarser k-meshes, the spin–orbit part in its multicollinear form, which we trust less, differed from the projected form's by a median of 21%, and had the other sign for 6. In the projected form, second variation came within 10% of self-consistent runs for 56 of the 58 of those that had both."}, "notes": ["These values belong to the calculated collinear order, which may well not be the real one, and another order would have others.", "In the calculated order, spins are opposed in half of the Mn–Mn pairs at 5.66 Å and in half at 6.72 Å. The real crystal's pattern can be another.", "The anisotropy is for 0 K, and includes the dipolar energy. We haven't tested the orbital moments against measurements.", "The remaining notes are on the crystal's structure and ground state.", "Without a U, the gap in r²SCAN+rVV10 of a compound with moments on an open d shell can be several times too narrow.", "r²SCAN+rVV10 can choose the wrong magnetic order, or give one to a crystal that really has none."], "values": {"anisotropy_constant_MJ_per_m3": 0.022, "anisotropy_energy_meV_per_magnetic_atom": 0.024, "easy_axis": "[0.09 0.54 1]", "hard_axis": "[−0.17 1 −0.15]", "direction_is_clear_of_the_known_error": false, "orbital_moments_μB": {"spins along [0.09 0.54 1]": {"Mn": 0.013}, "spins along [1 0.15 −0.05]": {"Mn": 0.011}}}, "structure": {"cell": {"a": 5.662, "c": 10.784}, "sites": [["Mn", "2a", 0, 0, 0], ["Ga", "2c", 0, 0.5, 0.25], ["Al", "2b", 0, 0, 0.5], ["Se", "8g", 0.2323, 0.2468, 0.6332]], "relaxed_in": "r²SCAN+rVV10", "starting_structure": "a calculated one from the Open Quantum Materials Database"}, "ground_state": {"method": "r²SCAN+rVV10", "program": "dft", "energy_above_hull_meV_per_atom": 1, "magnetic_order": "antiferromagnetic"}, "notes_on_the_results": {"notes": ["Spin–orbit coupling is added to the collinear state by second variation. In r²SCAN the spin moments within atomic spheres are Mn ±4.29 μB. Without spin–orbit coupling, and on a rough k-mesh, the gap is about 2.2 eV.", "The easiest direction comes out as [0.09 0.54 1]. Spins along [1 0.15 −0.05] cost 0.0241 meV per magnetic atom more, and along [−0.17 1 −0.15], the hardest, 0.0613. The barrier between the first two is K = 0.0224 MJ/m³. K is less than semilocal functionals usually miss by in an insulator, so which direction is easier isn't settled. The order has less symmetry than the crystal, and this is for the domain whose spins are reversed by the shortest step along b and kept by that along a.", "In meV per magnetic atom, the energy along [1 0.15 −0.05] less that along [0.09 0.54 1] is made of +0.0323 from spin–orbit coupling in second variation and −0.0081 from the dipolar fields between the atoms (without a sample's shape). Half the change in each element's spin–orbit energy is Mn +0.0103, Ga −0.0019, Al +0.0004, Se +0.0237. That splits what two elements cause together equally between them, and would add up to the first part if second order were exact.", "Orbital moments are means over a site's atoms, projected on orthogonalised (Löwdin) atomic orbitals, in second variation, and positive where parallel to the atom's spin.", "The dipolar part is summed over the spin density of the run without spin–orbit coupling. It leaves out each atom's field on itself, taking an atom to be all the points that lie nearest to it. With touching spheres as the atoms, it would be −0.0069 meV per magnetic atom, in place of −0.0081.", "In its projected form, r²SCAN sees the spin density only along the direction that is being tested, so a tilt of the spins away from that direction has no exchange field.", "The finest k-mesh has 256 points, with a smearing of 0.05 eV. The directions are compared by their free energies at that smearing. The PAW data and the cutoff, of 528 eV, are the defaults of the DFT code."]}, "run_times": {"this_property": ["r²SCAN single point (14 atoms, 32 k-points, spin-polarised): 38 s on 4 vCPUs (Intel Xeon).", "NumPy and SciPy, dipolar sum over the spin density: 11 s on 4 vCPUs (Intel Xeon).", "r²SCAN single point with force-theorem magnetic anisotropy, continued from the converged state, 2 runs (14 atoms, 32 k-points, spin-polarised): 1.8 min and 5.9 min (256-point k-mesh for the non-self-consistent bands) on 4 vCPUs (Intel Xeon).", "Together these used 34 vCPU-minutes."]}}